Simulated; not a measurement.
{"formula": "BaGe2P2", "space_group": "P4_2mc", "property": "point defect", "of": {"defect": "Ba vacancy", "site": ["Ba", "2a", 0, 0, 0]}, "method": {"name": "HSE06 supercell at one k-point, with the atoms held where r²SCAN left them after a search in PBEsol, and corrected for its size", "program": "VASP 6.6.1, with our DFT code for the band gap and the permittivities, and pydefect 0.10.1 for the correction", "known_error": "This sort of defect wasn't checked systematically, but donors' levels deeper than 0.1 eV were 0.3 eV from measured ones on average, and anion vacancies' 0.5 eV."}, "notes": ["At the higher charges, the vacancy's holes can bond the anions around it in many ways. So further starting structures brought those anions together, or moved one towards the empty site. The most promising new structures, if any, were also relaxed in r²SCAN, and count where it finds them clearly lower. A still lower one isn't ruled out.", "A shallow level's depth isn't the hybrid's own, since the model takes its mass and permittivity from the study in r²SCAN."], "structure": {"cell": {"a": 7.66, "c": 8.54}, "sites": [["Ba", "2a", 0, 0, 0], ["Ba", "2c", 0, 0.5, 0.0287], ["Ge", "4e", 0.1666, 0.5, 0.6174], ["Ge", "4e", 0.3321, 0.5, 0.369], ["P", "8f", 0.2349, 0.2503, 0.7588]], "relaxed_in": "r²SCAN", "starting_structure": "a measured one from the Crystallography Open Database"}, "values": {"host_band_gap_eV": 1.25, "stable_charges": [0, -1, -2], "transition_levels": [{"charges": "0/-1", "above_valence_band_eV": 0.01, "below_conduction_band_eV": 1.24, "kind": "shallow acceptor"}, {"charges": "-1/-2", "above_valence_band_eV": 0.05, "below_conduction_band_eV": 1.2, "kind": "shallow acceptor"}]}, "ground_state": {"method": "r²SCAN", "program": "our DFT code", "energy_above_hull_meV_per_atom": 0, "magnetic_order": "none"}, "notes_on_the_results": {"notes": ["Charges from +2 to −4 were calculated, in a supercell of 60 atoms whose images lie 10.8 Å apart. There, at one mean-value k-point, away from Γ, VASP relaxed 28 defect structures with PBEsol, and then, with r²SCAN, the best at each charge that the defect held. A relaxation stops, often at its first step in the second functional, once it is predicted to gain under 4 meV more in the first or 8 meV in the second, and that gain is counted. One that runs out of steps may have up to 50 meV left. The size correction (after Kumagai and Oba) uses a static permittivity of 16.9 to 19.1 by axis. Of two sites it is on the one that is lowest at a charge of −2, by 0.43 eV in PBEsol. Its other charges were started only there, and on another site its levels may differ.", "VASP then ran HSE06 on four of the defect's structures and on the perfect cell, with the atoms held. Those are the states that were stable in r²SCAN or might become so, and the hybrid hasn't tested any other charge. The valence-band top is the perfect cell's highest level, moved by r²SCAN's step from its k-point to the true top, and the gap of 1.3 eV is HSE06's by our DFT code.", "As the Fermi level rises through the gap, the defect's charge goes from 0 to −1, then −2. (0/−1) is shallow: no deeper state of its hole was found, and a hydrogen-like model with a calculated band mass of 0.34 free-electron masses binds it by roughly 0.014 eV. (−1/−2) is shallow: no deeper state of its hole was found, and a hydrogen-like model with a calculated band mass of 0.34 free-electron masses binds it by roughly 0.054 eV. No positive state was found to be stable in the gap (though the crossing (+1/−2) lies only 0.13 eV inside the valence band).", "Counting from the valence-band top, the study from r²SCAN's energies, in the same gap, has (0/−1) shallow, about 0.014 eV from the valence-band top by a hydrogen-like model; (−1/−2) shallow, about 0.054 eV from the valence-band top by a hydrogen-like model.", "At a charge of −2, its 8 nearest P (at first 3.34 to 3.43 Å away) move about 0.05 Å outwards, and its 2 nearest Ba (at first 3.84 Å away) move about 0.4 Å inwards.", "The remaining notes are on the crystal's structure and ground state.", "At its size, the gap in r²SCAN is typically 20 to 40% too narrow, by our tests, and can be under half the real one."]}, "run_times": {"this_property": ["Our DFT code, r²SCAN single point (20 atoms, 3×3×3 k-mesh): 14 s on 4 vCPUs (AMD EPYC).", "Our DFT code, HSE06 single point with band energies (20 atoms, 32 k-points, bands at 2 k-points): 2.1 min on 32 vCPUs (AMD EPYC).", "Our DFT code, r²SCAN single point with band energies (20 atoms, 54 k-points, bands at 4 k-points): 35 s on 4 vCPUs (AMD EPYC).", "Our DFT code, r²SCAN DFPT Γ-point phonons, permittivity and Born charges with their ground state (20 atoms, 48 k-points, 192-point k-mesh for the density and further k-points of its own for the field's response): 12 min on 4 vCPUs (Intel Xeon 6975P-C).", "pydefect, finite-size charge corrections, 24 runs: 2 to 4 s each on 4 vCPUs, summing to 54 s.", "Its runs, timed or not, include those on the perfect crystal, and the semilocal search for the defect's structures."]}}